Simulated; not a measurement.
{"formula": "Cs4CeAc3S8", "space_group": "R-3m", "property": "relaxed structure and formation energy", "method": {"name": "r²SCAN+rVV10", "program": "dft", "known_error": "On compounds with a large volume per atom in our tests, it missed measured formation enthalpies by 0.06 eV per atom and volumes by 1.7% on average."}, "notes": ["A learned potential took the relaxation's first steps, and DFT finished it. No distortion of lower symmetry was looked for, except any that an order of spins or orbitals brings, so the crystal may be unstable against one.", "The values with spin–orbit coupling rest on a further run, with no atom moved and the spins started along c. All the others leave it out.", "The hull is built from a list of measured and predicted phases of these elements, in the same method. Most of those were relaxed by a learned potential and then loosely by DFT, which in a few left the potential's cell as it was.", "A label such as Cs1 counts that element's sites, in the structure's order.", "The formation energy is relative to bcc Cs, fcc Ce, fcc Ac and orthorhombic S₈.", "Our list of phases has no other structure of this formula, so none was compared.", "r²SCAN leaves the 4f electron of trivalent Ce at the Fermi level, which can make an insulator a metal. A partly filled 4f shell has several states in r²SCAN, and a calculation can end in one that is up to 0.1 eV per atom above the lowest.", "Actinium has no stable isotope, so this crystal is radioactive.", "r²SCAN+rVV10 can choose the wrong magnetic order, or give one to a crystal that really has none.", "The moment on Ce is the spin alone, without the orbital moment, which opposes the spin and is usually larger."], "caution": "Some of these results are doubtful; see the notes after them.", "values": {"formation_energy_eV_per_atom": -2.171, "energy_above_hull_meV_per_atom": 6, "cohesive_energy_eV_per_atom": 4.9, "band_gap_eV": 0.96, "density_g_per_cm3": 4.94, "volume_Å3_per_atom": 33.83, "magnetic_order": "ferromagnetic", "kind_of_order_is_decided_in_this_method": false, "net_moment_μB_per_formula_unit": 1.0, "formation_energy_with_spin_orbit_eV_per_atom": -2.169, "band_gap_with_spin_orbit_eV": 0.92, "dimensions_of_bonding": 3, "is_polar": false, "nearest_neighbours_Å": {"Ce–S": 2.92, "Ac–S": 2.99, "Cs–S": 3.53}, "neighbours": {"Cs1": "6 S at 3.60 Å [CsS₆ octahedron, angles 78 to 102°]", "Cs2": "6 S at 3.53 Å [CsS₆ octahedron, angles 75 to 105°]", "Ce": "6 S at 2.92 Å [CeS₆ octahedron, angles 85 to 95°]", "Ac": "6 S (2 at 2.99 and 4 at 3.01 Å) [AcS₆ octahedron, angles 82 to 98°]", "S1": "3 Ac at 2.99 Å and 3 Cs at 3.53 Å", "S2": "1 Ce at 2.92 Å, 2 Ac at 3.01 Å and 3 Cs (2 at 3.53 and 1 at 3.60 Å)"}, "lowest_mixture_of_other_formulas": [{"formula": "CsAcS2", "space_group": "P6_3/mmc", "share_of_atoms": 0.75, "formation_energy_eV_per_atom": -2.192, "structure_is_by_analogy": true}, {"formula": "CsCeS2", "space_group": "P6_3/mmc", "share_of_atoms": 0.25, "formation_energy_eV_per_atom": -2.132, "structure_is_by_analogy": true}], "energy_above_that_mixture_meV_per_atom": 6}, "structure": {"cell": {"a": 8.811, "c": 24.151}, "sites": [["Cs", "3a", 0, 0, 0], ["Cs", "9e", 0.5, 0, 0], ["Ce", "3b", 0, 0, 0.5], ["Ac", "9d", 0.5, 0, 0.5], ["S", "6c", 0, 0, 0.2321], ["S", "18h", 0.1621, 0.8379, 0.5639]], "relaxed_in": "r²SCAN+rVV10", "before_relaxation": {"source": "a calculated one from the Alexandria database", "space_group": "R-3m", "cell": {"a": 8.885, "c": 24.326}, "sites": [["Cs", "3a", 0, 0, 0], ["Cs", "9e", 0.5, 0, 0], ["Ce", "3b", 0, 0, 0.5], ["Ac", "9d", 0.5, 0, 0.5], ["S", "6c", 0, 0, 0.2312], ["S", "18h", 0.1621, 0.8379, 0.5629]]}}, "notes_on_the_results": {"notes": ["Through its 6 S, Ce shares edges with 6 Ac. Through its 6 S, Ac shares edges with 2 Ce and 4 Ac. That count leaves out Cs.", "The magnetic order is undecided, since the lowest states are too close to rank with confidence. The spins lie 8.8 Å or more apart and hardly couple, so they would be paramagnetic at all but the lowest temperatures.", "Whether the band gap is direct is left open, since the calculated cell is nearly 4 copies of a smaller one, whose bands it folds together.", "Beside the open 4f shell of trivalent Ce, the gap in r²SCAN+rVV10 usually opens at the 4f levels, and one of this size was typically a third of HSE06's in our tests."]}, "run_times": {"relaxation_and_ground_state": ["The learned potential PET-MAD, first guess at the structure, which DFT may not use (16 atoms): 15 s on 4 vCPUs (AMD EPYC).", "r²SCAN+rVV10 single point, 5 runs (16 atoms): from 27 s (25 k-points, light settings) to 67 s (25 k-points, spin-polarised) on 4 vCPUs (AMD EPYC), summing to 3.7 min.", "r²SCAN+rVV10 single point, 6 runs (spin-polarised): from 23 s (32 atoms, 16 k-points, light settings) to 74 s (32 atoms, 64 k-points) on 16 vCPUs, summing to 4.4 min.", "r²SCAN+rVV10 relaxation (16 atoms, 50 k-points, spin-polarised, 6 steps): 2.8 min on 16 vCPUs (Intel Xeon).", "r²SCAN+rVV10 single point with band energies, 3 runs (16 atoms, spin-polarised): from 44 s (128 k-points, bands at 32 k-points) to 50 s (25 k-points, bands at 13 k-points) on 16 vCPUs, summing to 2.3 min.", "r²SCAN+rVV10+SOC single point with band energies (16 atoms, 25 k-points, bands at 13 k-points): 1.9 min on 16 vCPUs (AMD EPYC).", "Together these used 3.3 vCPU-hours."]}}